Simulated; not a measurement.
{"title": "A matched pair for the selective deposition of Ru: RuO₄, with Si(nPr)Cl₃ as the inhibitor, on Ru(0001) and on SiOCH", "precursor": "RuO₄ [ruthenium tetroxide]", "inhibitor": "Si(nPr)Cl₃ [trichloro(propyl)silane]", "series": ["Selective deposition: RuO₄ [ruthenium tetroxide], after each inhibitor, on two surfaces. The first is bare Ru(0001), and the second is methylated amorphous SiO₂ (a model of SiOCH), with 2.8 Si–CH₃ and 1.4 OH per nm²"], "method": "Plane-wave PAW DFT, on periodic slabs. Learned potentials quenched any glass and proposed the poses and paths, and r²SCAN+rVV10 refined the lowest, so it gives the structures, bond lengths and charges. The other functionals' energies are single points on those structures, with hybrids only where the slab has a gap. A lower pose or path may exist, and only a few sorts of first reaction were searched. On a layer those were up to three sorts at what is left of the surface, and one attack on the inhibitor.", "known_errors": "Such calculations failed our test of whether they predict a measured selectivity. A kinetic rule, which we fixed beforehand, turned their energies into a call of growth on one surface, on the other, or with no selectivity. It was right for 22 of 50 published cases (44%), where always saying “no selectivity” is right for 25. Of the 25 selective cases it got 6 and had 3 backwards, and it called 9 of the other 25 selective. Where all the functionals agreed it was right for 19 of 38. On 24 further cases it got 11, as does that same guess. This tests the slabs, the energies and that rule together, and says nothing of any one energy's accuracy. The simpler comparisons of rates that are given here weren't tested themselves, and neither they nor the methods' agreement should be read as a forecast of whether or where a film grows. Each surface is one small, ideal patch, which is taken to stay as it is. A rate is that of the most reactive site that was found, however scarce, so a face with few such sites can seem as reactive as one with many. Steps, grain boundaries, dirt, later reactions, the precursor's decomposition in the gas and the growth of nuclei are left out, so a ratio of first steps' rates isn't a film's selectivity. This method's transition states missed our check against measurements: r²SCAN+rVV10 put 18 of 19, mostly of small molecules on silicon and metals, lower against the gas than experiments do, and was off by 0.38 eV on average (76% of their mean size, or 3.7 decades in a rate at 250 °C), and rev-vdW-DF2 by 0.30 eV (59%). A second check judged r²SCAN+rVV10's mean errors by pass marks that we fixed beforehand. Its measurements are mostly of small molecules, and its desorptions mostly of weakly bound ones, near 200 K. The 55 free-energy barriers to desorption from metals were 22% off, mostly too high, which passes, but is no better than guessing one value for all (rev-vdW-DF2 was 30% off, mostly too low, and misses). Without Au and Ag r²SCAN+rVV10's error is 32%, which would miss. The 31 on bare oxides and graphite were 18% off, which passes (rev-vdW-DF2 was 29% off, and misses). The 20 prefactors of desorption were 1.5 decades off, mostly too high, which only just passes, but is no better than guessing one value for all. The 16 free-energy barriers to a first reaction on metals were 26% off, mostly too low, which misses (rev-vdW-DF2 was 26% off, mostly too low, and misses). The 14 free-energy barriers to a layer's decomposition on metals were 51% off, mostly too high, which misses, and is no better than guessing one value for all (rev-vdW-DF2 was 50% off, and misses). The worst was four times too high, in a perfect layer that left its fragments no free site, and 3 more layers gave no value. The 10 chances that a precursor reacts at a collision were 4.2 decades off, too high in 8, which misses, and is no better than guessing one value for all (rev-vdW-DF2 was 4.0 decades off, too high in 8, and misses). About half of those references are our estimates from the dose that saturates a face, whereas the calculation is for its best site. The 12 chances that H₂ or CH₄ reacts at a collision with a metal were 1.6 decades off, too high in 12, which passes (rev-vdW-DF2 was 1.0 decades off, too high in 10, and passes). The 43 full layers' densities were 27% off, which misses. On metals the outcome was right for 42 of 43 molecules that react on heating, and 18 of 27 that leave whole, which misses. Another 5 of its slowest cases hadn't ended. No rate was checked for a precursor of Mo, Ru or Hf, on a native oxide, or for any precursor on a layer. The SiOCH slab may not be in its lowest form. ", "definitions": "Energies are electronic ones, in eV, with no zero-point term. A binding energy, a top and a reaction energy count from the surface and the molecule apart, and are negative where they lie lower. A reaction's top is its highest saddle, or what stands in for one, and its products may lie higher still. Its barrier is that top above the whole molecule's bound state, as it's given. No barrier was searched between that state and the gas or a path's start, so the desorption barrier is taken as the binding's size. A reaction's values are those of the site where its path was followed, and its product may lie lower at another. A table of the fastest reaction's rates takes each method's own fastest at each temperature. But on a layer each reaction's way in from the gas was followed too, and gives the top where it's the harder step. A layer's loss counts from the intact layer, with any co-reactant apart. It's that of one of the better-held molecules, so a weaker one may go sooner, and the last ones later. A method that has no value for it is given r²SCAN+rVV10's in the fates. Those and the uptakes are a freshly dosed layer's, before any co-reactant. A star marks what is bound to the surface, and ·H a molecule or ligand that has taken up a hydrogen.", "rates": {"about": "Rates are by transition-state theory, from each named method's energies on r²SCAN+rVV10's structures, with a value for each temperature. The spread is the range of the methods' logarithms. rev-vdW-DF2 and optB88-vdW are close kin, so their agreement shows little. Gases are ideal, with their translation, rigid rotation, symmetry number and spin. Calculated vibrations are r²SCAN+rVV10's harmonic ones, of the whole molecule and of the surface's light atoms that it engages. A small imaginary one counts as real, and any under 50 cm⁻¹ is raised to that. Vibrations from the clean face are r²SCAN+rVV10's harmonic ones for the same sort of state without the inhibitor, so they leave out any entropy that crowding takes. Estimated vibrations come from a rule of ours, which turns a gas's rigid motions into soft vibrations and is fitted to calculated ones, so their prefactors are only typical ones. On 919 calculated states, most of them outside that fit, it misses the free energy's thermal part by 12% on average (about 13-fold in a rate at 280 °C), and by far more with bulky ligands, so it's shifted to match a like calculated state where there is one. Every site is taken to cover 0.2 nm², to match the calculated one, to ignore its neighbours and to trap each molecule that strikes it while it's empty. Desorption follows from that by detailed balance. “At once” marks a constant over kT/h, about 10¹³ s⁻¹, where this theory fails and no spread is given. A reaction's rate is how fast an unreacted site is converted for good, if that were its only reaction. A product can fall back until its by-product leaves, or until a further step uses it up, which is assumed to take a second. Only the time that a site spends unreacted is counted, so a rate can exceed that step's. A reaction with no barrier, whose product lies below the bound molecule, is taken straight from the gas, with no wait as that molecule, so its rate is an upper limit. The rate includes the wait for a molecule, so it can't exceed the collisions, and methods that all reach that limit may still differ on the barrier. Tunnelling, other conformers and a weakly bound molecule's free gliding are left out, so the spread isn't the whole error. These are single steps on an ideal face, and not rates of growth.", "celsius": [150, 250, 350], "pressures_Pa": {"precursor": 10, "inhibitor": 100}}, "surfaces": {"Ru(0001)": {"is": "bare Ru(0001)", "work_function_eV": {"r²SCAN+rVV10": 5.15}}, "SiOCH": {"is": "methylated amorphous SiO₂ (a model of SiOCH), with 2.8 Si–CH₃ and 1.4 OH per nm²", "note": "This is one patch of 1.5 nm² of one glass, whose sites differ from each other and from other patches'. It has strained small rings, and hollows about 5 Å deep. Its methyls are all on top, where a real low-k film also has them inside, and often pores.", "slab's_band_edges_from_the_vacuum_eV": {"r²SCAN+rVV10": {"highest_filled": -7.73, "lowest_empty": -1.43}, "HSE06-D3(BJ)": {"highest_filled": -8.57, "lowest_empty": -1.24}}}}, "precursor_on_the_clean_surfaces": {"Ru(0001)": {"cell": "1.01 nm², 64 atoms before the gas, 3×3 k-points and 540 eV", "doubts": ["Some of these results are doubtful; see the notes after them."], "whole_molecule": {"held_by": "9 bonds between its O and the face's Ru and 1 bond between its Ru and the face's Ru", "shortest_distances_Å": {"its O to the face's Ru": 2.13, "its Ru to the face's Ru": 2.78}, "its_most_stretched_bond": "Ru–O, by 17%", "bader_charge_of_the_bound_molecule_e": -1.9, "binding_energy_eV": {"r²SCAN+rVV10": -4.76, "rev-vdW-DF2": -4.09, "optB88-vdW": -4.15, "spread": "0.67 eV (14%)"}, "vibrations": "calculated", "desorption": {"log10_prefactor_per_second_at_250_C": 16.8, "log10_rate_constant_per_second": {"r²SCAN+rVV10": [-39.2, -28.5, -21.2], "rev-vdW-DF2": [-31.1, -21.9, -15.7], "optB88-vdW": [-31.9, -22.5, -16.2], "spread": [8.1, 6.6, 5.5]}}}, "fastest_reaction_by_r²SCAN+rVV10_at_250_C": {"equation": "RuO₄ → RuO₃* + O*", "doubts": ["Some of these results are doubtful; see the notes after them."], "sort": "scission of its Ru–O bond", "lengths_at_its_top_Å": {"Ru–O, parting": 2.31}, "bader_charge_of_the_gas's_atoms_at_its_end_e": -2.4, "barrier_eV": "Its top lies below the bound state that is given.", "top_eV": {"r²SCAN+rVV10": -5.26, "rev-vdW-DF2": -4.54, "optB88-vdW": -4.56, "spread": "0.72 eV (14%)"}, "reaction_energy_eV": {"r²SCAN+rVV10": -5.64, "rev-vdW-DF2": -4.83, "optB88-vdW": -4.86, "spread": "0.81 eV (14%)"}, "vibrations": "calculated", "notes_on_the_results": {"doubts": ["One of its bonds parts where no saddle was located, so its saddle is that of another stage.", "Its reaction energy is that of a lower form of the product, to which no way was calculated."]}}, "log10_rate_of_the_fastest_reaction_per_site_per_second": {"r²SCAN+rVV10": [4.3, 4.3, 4.2], "rev-vdW-DF2": [4.3, 4.3, 4.2], "optB88-vdW": [4.3, 4.3, 4.2], "spread": [0.0, 0.0, 0.0]}, "notes_on_the_results": {"doubts": ["The search for poses also met a reacted state (RuO₄ → RuO₂* + O* + O*) at about -6.7 eV in r²SCAN+rVV10, below the bound molecule and every product on the surface that is given. No path to it is given, so the molecule may be held more firmly than these values and rates suggest.", "One of its paths starts from a minimum at about -5.3 eV in r²SCAN+rVV10, which lies below the bound molecule but wasn't counted as whole. A molecule that settles there is held more firmly, and may face higher barriers, than is given."]}}, "SiOCH": {"cell": "1.45 nm², 109 atoms before the gas, 1×1 k-points and 540 eV", "doubts": ["Some of these results are doubtful; see the notes after them."], "whole_molecule": {"held_by": "1 hydrogen bond between its O and the face's H", "shortest_distances_Å": {"its O to the face's H": 2.04}, "bader_charge_of_the_bound_molecule_e": -0.03, "binding_energy_eV": {"r²SCAN+rVV10": -0.6, "rev-vdW-DF2": -0.48, "optB88-vdW": -0.69, "HSE06-D3(BJ)": -0.7, "ωB97M-V": -0.58, "spread": "0.22 eV (37%)"}, "vibrations": "calculated", "desorption": {"log10_prefactor_per_second_at_250_C": 15.4, "log10_rate_constant_per_second": {"r²SCAN+rVV10": [9.5, 10.7, 11.4], "rev-vdW-DF2": [11.0, 11.9, 12.5], "optB88-vdW": [8.5, 9.8, 10.7], "HSE06-D3(BJ)": [8.4, 9.8, 10.6], "ωB97M-V": [9.8, 10.9, 11.6], "spread": [2.6, 2.1, 1.9]}}}, "fastest_reaction_by_r²SCAN+rVV10_at_250_C": {"equation": "C–H* + RuO₄ → C–(RuO₄·H)*", "doubts": ["Some of these results are doubtful; see the notes after them."], "sort": "addition of the face's C–H to two of its oxo ligands", "lengths_at_its_top_Å": {"C–H, parting": 1.49, "H–O, forming": 1.12, "O–C, forming": 2.27}, "bader_charge_of_the_gas's_atoms_at_its_end_e": -1.21, "barrier_eV": {"r²SCAN+rVV10": 1.39, "rev-vdW-DF2": 1.3, "optB88-vdW": 1.37, "HSE06-D3(BJ)": 1.3, "ωB97M-V": 1.37, "spread": "0.09 eV (6%)"}, "top_eV": {"r²SCAN+rVV10": 0.78, "rev-vdW-DF2": 0.83, "optB88-vdW": 0.68, "HSE06-D3(BJ)": 0.6, "ωB97M-V": 0.79, "spread": "0.23 eV (29%)"}, "reaction_energy_eV": {"r²SCAN+rVV10": -1.36, "rev-vdW-DF2": -1.07, "optB88-vdW": -1.23, "HSE06-D3(BJ)": -2.16, "ωB97M-V": -2.54, "spread": "1.47 eV (108%)"}, "vibrations": "calculated", "log10_prefactor_per_second_at_250_C": 11.5, "notes_on_the_results": {"doubts": ["Its reaction energy is that of a lower form of the product, to which no way was calculated."]}}, "log10_rate_of_the_fastest_reaction_per_site_per_second": {"r²SCAN+rVV10": [-8.9, -7.2, -6.0], "rev-vdW-DF2": [-9.5, -7.7, -6.4], "optB88-vdW": [-7.7, -6.3, -5.2], "HSE06-D3(BJ)": [-6.7, -5.4, -4.5], "ωB97M-V": [-9.0, -7.3, -6.1], "spread": [2.8, 2.3, 1.9]}, "other_reactions": [{"equation": "O–H* + RuO₄ → O–RuO₃(OH)*", "r²SCAN+rVV10": {"reaction_energy_eV": 0.54}, "notes_on_the_results": {"doubts": ["At 250 °C its product mostly falls back."]}}], "notes_on_the_results": {"doubts": ["The search for poses also met a reacted state at about -1.7 eV in r²SCAN+rVV10, below the bound molecule and every product on the surface that is given. No path to it is given, so the molecule may be held more firmly than these values and rates suggest."]}}}, "inhibitor_on_the_clean_surfaces": {"Ru(0001)": {"cell": "1.01 nm², 64 atoms before the gas, 3×3 k-points and 510 eV", "whole_molecule": {"held_by": "2 bonds between its Cl and the face's Ru", "shortest_distances_Å": {"its Cl to the face's Ru": 2.6}, "bader_charge_of_the_bound_molecule_e": -0.05, "binding_energy_eV": {"r²SCAN+rVV10": -1.11, "rev-vdW-DF2": -0.83, "optB88-vdW": -0.91, "spread": "0.28 eV (25%)"}, "vibrations": "calculated", "desorption": {"log10_prefactor_per_second_at_250_C": 17.7, "log10_rate_constant_per_second": {"r²SCAN+rVV10": [5.3, 7.7, 9.3], "rev-vdW-DF2": [8.6, 10.4, 11.5], "optB88-vdW": [7.6, 9.5, 10.8], "spread": [3.3, 2.7, 2.2]}}}, "fastest_reaction_by_r²SCAN+rVV10_at_250_C": {"equation": "Si(nPr)Cl₃ → SiC₃H₇Cl* + Cl* + Cl*, in which further bonds part too", "doubts": ["Some of these results are doubtful; see the notes after them."], "sort": "scission of its Si–Cl bond", "lengths_at_its_top_Å": {"Si–Cl, parting": 2.14}, "bader_charge_of_the_gas's_atoms_at_its_end_e": -0.69, "barrier_eV": {"r²SCAN+rVV10": 0.38, "rev-vdW-DF2": 0.38, "optB88-vdW": 0.45, "spread": "0.07 eV (18%)"}, "top_eV": {"r²SCAN+rVV10": -0.73, "rev-vdW-DF2": -0.45, "optB88-vdW": -0.46, "spread": "0.28 eV (38%)"}, "reaction_energy_eV": {"r²SCAN+rVV10": -4.07, "rev-vdW-DF2": -3.61, "optB88-vdW": -3.47, "spread": "0.60 eV (15%)"}, "vibrations": "calculated", "log10_prefactor_per_second_at_250_C": 12.4, "notes_on_the_results": {"doubts": ["Bonds other than its own changed too, and the energies include that.", "Its reaction energy is that of a lower form of the product, to which no way was calculated."]}}, "log10_rate_of_the_fastest_reaction_per_site_per_second": {"r²SCAN+rVV10": [5.3, 5.2, 5.0], "rev-vdW-DF2": [4.8, 3.9, 3.2], "optB88-vdW": [4.8, 4.0, 3.3], "spread": [0.5, 1.3, 1.8]}, "other_reactions": [{"equation": "Si(nPr)Cl₃ → SiC₃H₇* + Cl* + Cl* + Cl*", "doubts": ["Some of these results are doubtful; see the notes after them."], "r²SCAN+rVV10": {"reaction_energy_eV": -4.7}, "notes_on_the_results": {"doubts": ["Its reaction energy is that of a lower form of the product, to which no way was calculated."]}}]}, "SiOCH": {"cell": "1.45 nm², 109 atoms before the gas, 1×1 k-points and 540 eV", "whole_molecule": {"held_by": "1 hydrogen bond between its Cl and the face's H", "shortest_distances_Å": {"its Cl to the face's H": 2.34}, "bader_charge_of_the_bound_molecule_e": 0.02, "binding_energy_eV": {"r²SCAN+rVV10": -0.64, "rev-vdW-DF2": -0.63, "optB88-vdW": -0.89, "HSE06-D3(BJ)": -0.81, "ωB97M-V": -0.71, "spread": "0.26 eV (41%)"}, "vibrations": "calculated", "desorption": {"log10_prefactor_per_second_at_250_C": 17.4, "log10_rate_constant_per_second": {"r²SCAN+rVV10": [11.1, 12.3, 13.1], "rev-vdW-DF2": [11.2, 12.4, "at once"], "optB88-vdW": [8.1, 9.9, 11.0], "HSE06-D3(BJ)": [9.1, 10.7, 11.7], "ωB97M-V": [10.3, 11.6, 12.5], "spread": [3.1, 2.5, null]}}}, "fastest_reaction_by_r²SCAN+rVV10_at_250_C": {"equation": "O–H* + Si(nPr)Cl₃ → O–Si(nPr)Cl₂* + HCl", "sort": "exchange of its Cl with the face's O–H", "lengths_at_its_top_Å": {"O–H, parting": 0.98, "Si–Cl, parting": 2.23, "H–Cl, forming": 2.16, "Si–O, forming": 1.92}, "barrier_eV": {"r²SCAN+rVV10": 1.07, "rev-vdW-DF2": 1.08, "optB88-vdW": 1.16, "HSE06-D3(BJ)": 1.13, "ωB97M-V": 1.09, "spread": "0.09 eV (8%)"}, "top_eV": {"r²SCAN+rVV10": 0.43, "rev-vdW-DF2": 0.45, "optB88-vdW": 0.27, "HSE06-D3(BJ)": 0.33, "ωB97M-V": 0.39, "spread": "0.18 eV (42%)"}, "reaction_energy_with_the_by_product_in_the_gas_eV": {"r²SCAN+rVV10": -0.58, "rev-vdW-DF2": -0.53, "optB88-vdW": -0.72, "HSE06-D3(BJ)": -0.67, "ωB97M-V": -0.66, "spread": "0.19 eV (33%)"}, "desorption_barrier_of_the_by_product_eV": {"r²SCAN+rVV10": 0.3, "rev-vdW-DF2": 0.28, "optB88-vdW": 0.37, "HSE06-D3(BJ)": 0.32, "ωB97M-V": 0.31, "spread": "0.09 eV (30%)"}, "vibrations": "calculated", "log10_prefactor_per_second_at_250_C": 11.0}, "log10_rate_of_the_fastest_reaction_per_site_per_second": {"r²SCAN+rVV10": [-7.4, -6.2, -5.4], "rev-vdW-DF2": [-7.7, -6.5, -5.7], "optB88-vdW": [-5.5, -4.7, -4.1], "HSE06-D3(BJ)": [-6.2, -5.3, -4.6], "ωB97M-V": [-6.9, -5.8, -5.1], "spread": [2.2, 1.8, 1.6]}}}, "inhibitor_layers": {"Ru(0001)": {"form": "a layer of SiC₃H₇Cl and Cl from Si(nPr)Cl₃, held by Si–Ru and Cl–Ru bonds (Si(nPr)Cl₃ → SiC₃H₇Cl* + 2 Cl*)", "doubts": ["Some of these results are doubtful; see the notes after them."], "molecules_in_the_cell": 2, "molecules_per_nm2": 1.3, "height_Å": 5.3, "bonds_to_the_face_of_its_largest_fragment": {"Si–Ru": {"for_each_molecule": 2.0, "mean_Å": 2.35}, "Cl–Ru": {"for_each_molecule": 1.0, "mean_Å": 2.51}}, "share_of_the_face_hidden_from_above": 0.64, "widest_opening_from_above_Å": 4.7, "widest_opening_with_one_missing_Å": 6.9, "energy_of_adding_the_first_eV": {"r²SCAN+rVV10": -4.3, "rev-vdW-DF2": -3.79, "optB88-vdW": -3.65, "spread": "0.65 eV (15%)"}, "loss_by_heat": {"equation": "C₃H₇ClSi* → C₃H₇* + ClSi*", "doubts": ["Some of these results are doubtful; see the notes after them."], "top_eV": {"r²SCAN+rVV10": 0.76, "rev-vdW-DF2": 0.72, "optB88-vdW": 0.77, "spread": "0.05 eV (7%)"}, "reaction_energy_eV": {"r²SCAN+rVV10": 0.27, "rev-vdW-DF2": 0.27, "optB88-vdW": 0.35, "spread": "0.08 eV (30%)"}, "vibrations": "estimated", "log10_rate_of_crossing_its_top_per_molecule_per_second": {"r²SCAN+rVV10": [3.9, 5.7, 7.0], "rev-vdW-DF2": [4.4, 6.1, 7.3], "optB88-vdW": [3.8, 5.7, 6.9], "spread": [0.6, 0.4, 0.4]}, "notes_on_the_results": {"doubts": ["By r²SCAN+rVV10 at 250 °C its product mostly falls back, so its rate of crossing is an upper limit on its decomposing by this path.", "A stretch of its way has no located saddle, and a higher one may lie there.", "Its top has no imaginary vibration among the atoms that were moved, so it's very flat, or needs more of the face to move.", "In C₃H₇ClSi* → C₃H₇* + ClSi* nothing was followed to the gas. Its products lie where the path ended, which may be far above their lowest places. So the molecule may decompose nearly as fast as it crosses that top."]}}, "notes_on_the_results": {"doubts": ["A lone molecule's first product reacted further as DFT relaxed it, and the layer is of what it became. In a crowded layer that might not happen."]}}, "SiOCH": {"form": "a layer of SiC₃H₇Cl₂ from Si(nPr)Cl₃, held by Si–O bonds, in place of some of the face's H (Si(nPr)Cl₃ + H* → SiC₃H₇Cl₂* + HCl)", "doubts": ["Some of these results are doubtful; see the notes after them."], "molecules_in_the_cell": 1, "molecules_per_nm2": 0.7, "height_Å": 2.6, "bonds_to_the_face": {"Si–O": {"for_each_molecule": 1.0, "mean_Å": 1.61}}, "share_of_the_face_hidden_from_above": 0.27, "widest_opening_from_above_Å": 8.5, "face's_protons_left_in_the_cell": {"O–H": 1}, "energy_of_adding_the_first_eV": {"r²SCAN+rVV10": -0.67, "rev-vdW-DF2": -0.62, "optB88-vdW": -0.88, "HSE06-D3(BJ)": -0.8, "ωB97M-V": -0.78, "spread": "0.26 eV (39%)"}, "notes_on_the_results": {"doubts": ["By r²SCAN+rVV10 this form wouldn't be taken up in 100 s at 100 Pa and then stay for a second, between 100 and 300 °C, so the layer may not form.", "The layer that we call full hides 27% of the face, not counting the face's own groups, and has an opening 8.5 Å wide. Molecules in another form might fill that."]}}}, "precursor_on_a_full_layer": {"Ru(0001)": {"note": "These take the layer as given, though r²SCAN+rVV10 doesn't show it to stay at 150 or 250 or 350 °C.", "cell": "1.57 nm², with 128 atoms in the slab and its layer, 2×2 k-points and a cutoff of 540 eV", "not_searched": ["No further reaction was searched, since in the learned potential the precursor reacts freely with the face itself."], "whole_molecule": {"held_by": "bonding of its O to the face's Ru and bonding of its Ru to the face's Ru", "shortest_distances_Å": {"its O to the face's Ru": 1.91, "its Ru to the face's Ru": 2.58}, "height_of_its_Ru_above_the_undisturbed_layer's_highest_heavy_atom_Å": -3.3, "bader_charge_of_the_bound_molecule_e": -1.67, "binding_energy_eV": {"r²SCAN+rVV10": -4.7, "rev-vdW-DF2": -4.09, "optB88-vdW": -4.16, "spread": "0.61 eV (13%)"}, "vibrations": "estimated", "desorption": {"log10_prefactor_per_second_at_250_C": 17.7, "log10_rate_constant_per_second": {"r²SCAN+rVV10": [-38.0, -27.4, -20.1], "rev-vdW-DF2": [-30.9, -21.5, -15.3], "optB88-vdW": [-31.7, -22.2, -15.8], "spread": [7.1, 5.9, 4.8]}}}, "fastest_reaction_by_r²SCAN+rVV10_at_250_C": {"equation": "RuO₄ → its products* (Ru–O parted)", "doubts": ["Some of these results are doubtful; see the notes after them."], "sort": "the reaction of a pose as DFT relaxed it", "reaction_energy_eV": {"r²SCAN+rVV10": -5.69, "rev-vdW-DF2": -4.99, "optB88-vdW": -5.02, "spread": "0.70 eV (12%)"}, "vibrations": "estimated", "notes_on_the_results": {"doubts": ["No barrier was found on the path to its product, so its rate is an upper limit.", "That nothing hinders its way from the gas is the learned potential's finding alone."]}}, "log10_rate_of_the_fastest_reaction_per_site_per_second": {"r²SCAN+rVV10": [4.3, 4.3, 4.2], "rev-vdW-DF2": [4.3, 4.3, 4.2], "optB88-vdW": [4.3, 4.3, 4.2], "spread": [0.0, 0.0, 0.0]}, "other_reactions": [{"doubts": ["Some of these results are doubtful; see the notes after them."], "r²SCAN+rVV10": {"reaction_energy_eV": -5.88}, "notes_on_the_results": {"doubts": ["Its top is a constrained structure, and no saddle.", "Its top is a structure with its reacting bonds held near the proposed lengths, since DFT's own scan from there met no smooth crest (a tenth of such scans rose by over 0.2 eV and then fell).", "Other bonds changed too, or an inhibitor was pushed up, and the energies include that."]}}]}, "SiOCH": "It wasn't calculated, since this layer isn't shown to stay at any of these temperatures, by any of the methods."}, "precursor_on_a_layer_with_one_molecule_missing": {"Ru(0001)": {"note": "These take the layer as given, though r²SCAN+rVV10 doesn't show it to stay at 150 or 250 or 350 °C.", "cell": "1.57 nm², with 114 atoms in the slab and its layer, 2×2 k-points and a cutoff of 540 eV", "not_searched": ["No further reaction was searched, since in the learned potential the precursor reacts freely with the face itself."], "whole_molecule": {"held_by": "bonding of its O to the face's Ru and bonding of its Ru to the face's Ru", "shortest_distances_Å": {"its O to the face's Ru": 1.9, "its Ru to the face's Ru": 2.55}, "height_of_its_Ru_above_the_undisturbed_layer's_highest_heavy_atom_Å": -1.1, "bader_charge_of_the_bound_molecule_e": -1.56, "binding_energy_eV": {"r²SCAN+rVV10": -4.78, "rev-vdW-DF2": -4.19, "optB88-vdW": -4.24, "spread": "0.59 eV (12%)"}, "vibrations": "estimated", "desorption": {"log10_prefactor_per_second_at_250_C": 17.7, "log10_rate_constant_per_second": {"r²SCAN+rVV10": [-39.1, -28.2, -20.8], "rev-vdW-DF2": [-31.9, -22.4, -16.0], "optB88-vdW": [-32.6, -22.9, -16.4], "spread": [7.2, 5.8, 4.8]}}}, "fastest_reaction_by_r²SCAN+rVV10_at_250_C": {"equation": "RuO₄ → its products* (Ru–O parted)", "doubts": ["Some of these results are doubtful; see the notes after them."], "sort": "the reaction of a pose as DFT relaxed it", "reaction_energy_eV": {"r²SCAN+rVV10": -6.11, "rev-vdW-DF2": -5.38, "optB88-vdW": -5.39, "spread": "0.73 eV (12%)"}, "vibrations": "estimated", "notes_on_the_results": {"doubts": ["No barrier was found on the path to its product, so its rate is an upper limit.", "That nothing hinders its way from the gas is the learned potential's finding alone.", "The search moved inhibitors by up to 1.6 Å across the face, and the energies include that. No barrier to those moves was calculated, so the layer may block more than this shows."]}}, "log10_rate_of_the_fastest_reaction_per_site_per_second": {"r²SCAN+rVV10": [4.3, 4.3, 4.2], "rev-vdW-DF2": [4.3, 4.3, 4.2], "optB88-vdW": [4.3, 4.3, 4.2], "spread": [0.0, 0.0, 0.0]}}, "SiOCH": "It wasn't calculated, since this layer isn't shown to stay at any of these temperatures, by any of the methods."}, "comparison": {"about": "These are calculated steps on ideal slabs, and no forecast of whether or where a film grows, even where the methods agree. A rule that we built on such steps called 22 of 50 published cases of selective deposition rightly (44%), where always saying “no selectivity” gets 25. What follows comes from the same states as the rates above. The precursor's uptake is how often an empty site gains it for at least a second. Where the bound molecule stays that long, every collision is assumed to count, less any that a calculated saddle before that state turns back. Otherwise it's the collisions times the chance of its likeliest reaction that leaves its central atom there. It has a range where a product can fall back or carry that atom off, or where the whole molecule, if it ignored its neighbours, would fill most sites but leaves within a second, as the further step that uses that state up takes a second or no time. Where r²SCAN+rVV10 has a by-product leave within that second, its calculated exit is the further step, and gives no range. By our own criterion the inhibitor stays where a lone molecule takes the layer's form within 100 s at 100 Pa, and then can't return to the gas within a second. A form that loses an H to a metal, or an acidic one to a bare metallic nitride's N or a metal's adsorbed O (whose hop to the metal is assumed), stays instead unless it's over 0.2 eV uphill in free energy, with that H adsorbed or gone as H₂ at 0.1 Pa, and always where we lack the H's energy. The layer is then taken to be complete, unless heat removes one of its molecules, or takes one over the top of a scission on a metal (other than a β hydrogen's), within a second, which may only thin it, and the precursor then has no rate. Nor has it where a form that wouldn't last crosses such a top, or loses one of two fragments other than H, sooner than it returns to the gas. Otherwise, where no form stays the surface is taken to be clean, though a few molecules may still break there, and where only another form does, whose layer wasn't calculated, the precursor has no rate. A layer is full by our own cut-off on what a further molecule gains, and a missing molecule's site is as it was before the inhibitor came. Further bonds, cross-links and reactions of a molecule's leftover ligands are left out, and only a few sorts of loss were searched. A form that has given off a by-product is assumed not to return, though on a hydroxylated oxide it might, by taking a neighbouring OH's proton.", "the_inhibitor's_fate": {"Ru(0001)": {"r²SCAN+rVV10": ["thins or decomposes", "thins or decomposes", "thins or decomposes"], "rev-vdW-DF2": ["thins or decomposes", "thins or decomposes", "thins or decomposes"], "optB88-vdW": ["thins or decomposes", "thins or decomposes", "thins or decomposes"]}, "SiOCH": {"r²SCAN+rVV10": ["reacts too slowly to stay", "reacts too slowly to stay", "reacts too slowly to stay"], "rev-vdW-DF2": ["reacts too slowly to stay", "reacts too slowly to stay", "reacts too slowly to stay"], "optB88-vdW": ["reacts too slowly to stay", "reacts too slowly to stay", "reacts too slowly to stay"], "HSE06-D3(BJ)": ["reacts too slowly to stay", "reacts too slowly to stay", "reacts too slowly to stay"], "ωB97M-V": ["reacts too slowly to stay", "reacts too slowly to stay", "reacts too slowly to stay"]}}, "log10_of_the_precursor's_uptake_on_Ru(0001)_over_that_on_SiOCH": {"without the inhibitor": {"r²SCAN+rVV10": [13.2, 11.5, 10.2], "rev-vdW-DF2": [13.8, 11.9, 10.6], "optB88-vdW": [12.0, 10.5, 9.5], "spread": [1.8, 1.4, 1.1]}}, "at_250_C": {"the inhibitor": "By r²SCAN+rVV10, on Ru(0001) the inhibitor thins or decomposes, and on SiOCH it reacts too slowly to stay. On Ru(0001) heat breaks up a better-held molecule of the layer in very roughly 10^-6 s (C₃H₇ClSi* → C₃H₇* + ClSi*, +0.3 eV), though its fragments may rejoin. What that leaves can differ from the calculated gap. On Ru(0001) the layer is of what a lone molecule went on to become (Si(nPr)Cl₃ → SiC₃H₇Cl* + 2 Cl*) after scission of its Si–Cl bond, which might not happen in a crowd.", "without the inhibitor": "By r²SCAN+rVV10, on Ru(0001) the precursor binds by 4.8 eV and stays, and is assumed to be taken up at every collision, which is an upper limit, as any barrier on its way in is left out. On SiOCH the precursor is taken up by reacting (C–H* + RuO₄ → C–(RuO₄·H)*), at about 10^-7 s⁻¹. On SiOCH a reaction whose path wasn't found could be faster. Its calculated uptake is at least tenfold faster on Ru(0001) by all 3 methods."}}, "run_times": {"about": "Measured hours of all the calculations that this pair draws on, most of which other records share. A card is a GPU.", "programs": ["dft", "dft", "PET-MAD-S 1.6.0", "simple-dftd3 1.7"], "r²SCAN+rVV10": {"core_hours": 1165.41}, "rev-vdW-DF2": {"core_hours": 162.76}, "optB88-vdW": {"core_hours": 150.77}, "HSE06-D3(BJ)": {"core_hours": 0.35, "card_hours": 0.09}, "ωB97M-V": {"core_hours": 1.17, "card_hours": 0.19}, "searches, and other runs": {"core_hours": 240.91, "card_hours": 0.15}}}